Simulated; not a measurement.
{"formula": "DyOF", "space_group": "R-3m", "property": "point defect", "of": {"defect": "F on O's site"}, "method": {"name": "HSE06 supercell at one k-point, with the atoms held where r²SCAN left them after a search in PBEsol, and corrected for its size", "program": "VASP 6.6.1, with our DFT code for the band gap and the permittivities, and pydefect 0.10.1 for the correction"}, "notes": ["Charges from +1 to −1 were calculated, in a supercell of 66 atoms whose images lie 10.0 Å apart. There, at one mean-value k-point, away from Γ, VASP relaxed ten defect structures with PBEsol, and then, with r²SCAN, the best at each charge that the defect held. A relaxation stops, often at its first step in the second functional, once it is predicted to gain under 4 meV more in the first or 8 meV in the second, and that gain is counted. One that runs out of steps may have up to 50 meV left. The size correction (after Kumagai and Oba) uses a static permittivity of 11.8 to 12.5 by axis.", "Only the nearest neighbours are listed, so longer bonds may be left out.", "The remaining notes are on the crystal's structure and ground state.", "Dy is calculated as trivalent, with its 4f electrons held in the core, so their moment and levels are left out. Its PAW file is pslibrary's, regenerated with an added f projector that was set by agreement with VASP.", "The gap in r²SCAN is usually too narrow, but the 4f levels that are left out, above all Pr's and Tb's, can really lie inside a wide gap, and make the real one narrower still."], "caution": "Some of these results are doubtful; see the notes after them.", "structure": {"cell": {"a": 3.789, "c": 18.845}, "sites": [["Dy", "6c", 0, 0, 0.2417], ["O", "6c", 0, 0, 0.1213], ["F", "6c", 0, 0, 0.3696]], "relaxed_in": "r²SCAN", "starting_structure": "a calculated one from the Materials Project"}, "values": {"host_band_gap_eV": 6.66, "stable_charges": null, "transition_levels": [{"charges": "+1/-1", "above_valence_band_eV": null, "below_conduction_band_eV": null}]}, "ground_state": {"method": "r²SCAN", "program": "our DFT code", "energy_above_hull_meV_per_atom": 0, "magnetic_order_without_4f_moments": "none"}, "notes_on_the_results": {"notes": ["VASP then ran HSE06 on two of the defect's structures and on the perfect cell, with the atoms held. Those are the states that were stable in r²SCAN or might become so, and the hybrid hasn't tested any other charge. The valence-band top is the perfect cell's highest level, moved by r²SCAN's step from its k-point to the true top, and the gap of 6.7 eV is HSE06's by our DFT code. The 4f electrons of Dy are held in the core, so any band edge, level or trapping that they would bring is left out.", "The study in r²SCAN has these doubts. At a charge of −1, but for the move of the conduction-band bottom to HSE06's, electrons are bound hardly more deeply than in the perfect crystal, if at all, and may lie on the host. So that charge isn't counted. Whether a charge more negative than 0 is stable isn't known, since that turns on an energy that this method can't give. The hybrid ran only on its structures, so a level beside a charge of −1 isn't settled here either.", "As the Fermi level rises through the gap, the defect's charge seems to go from +1 to −1. (+1/−1) isn't settled: at a charge of 0, the search for a trapped electron found only one that has at most a quarter of its orbital on any one atom, and whose depth this method can't give. Whatever that state's energy, the charges +1 and −1 cross 5.88 eV above the valence-band top and 0.78 eV below the conduction-band bottom, so the donor level is at least that deep. The charge of −1 may not be stable at all, since the state at a charge of 0 may lie lower.", "Counting from the valence-band top, the study from r²SCAN's energies, in the same gap, has (+1/−1) unsettled at 5.86 eV. Not all of that study's levels are settled.", "At a charge of +1, it has 4 Dy at 2.37 to 2.43 Å, 3 F at 2.60 Å and 3 O at 2.72 Å, where O had 4 Dy at 2.26 Å, 3 F at 2.71 Å and 3 O at 2.78 Å. At a charge of −1, it has 4 Dy at 2.34 to 2.50 Å, 3 F at 2.60 Å and 3 O at 2.67 to 2.72 Å, where O had 4 Dy at 2.26 Å, 3 F at 2.71 Å and 3 O at 2.78 Å.", "HSE06 often makes so wide a gap too narrow, by a few tenths of an eV or, in the widest, by over 2 eV, so levels may lie further from one edge or both than is given, and one just inside the true gap may be missed."], "on_the_method": {"known_error": "This sort of defect wasn't checked systematically, but donors' levels deeper than 0.1 eV were 0.3 eV from measured ones on average, and anion vacancies' 0.5 eV."}}, "run_times": {"this_property": ["Our DFT code, r²SCAN single point (6 atoms, 108 k-points): 5 s on 4 vCPUs (Intel Xeon).", "Our DFT code, HSE06 single point with band energies (6 atoms, 64 k-points, bands at 2 k-points): 18 s on 16 vCPUs (AMD EPYC).", "Our DFT code, r²SCAN single point with band energies (6 atoms, 256 k-points, bands at 4 k-points): 9 s on 4 vCPUs (AMD EPYC).", "Our DFT code, r²SCAN DFPT Γ-point phonons, permittivity and Born charges with their ground state (6 atoms, 108 k-points): 36 s on 4 vCPUs (AMD EPYC 9R45).", "pydefect, finite-size charge corrections, 15 runs: 2 to 3 s each on 4 vCPUs, summing to 36 s.", "Its runs, timed or not, include those on the perfect crystal, and the semilocal search for the defect's structures."]}}